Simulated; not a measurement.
{"formula": "AgSnO(PO4)", "space_group": "C2/c", "property": "point defect", "of": {"defect": "Sn on Ag's site"}, "method": {"name": "r²SCAN supercell at one k-point, searched from several starting structures in PBEsol, corrected for its size, and set against HSE06's band edges", "program": "VASP 6.6.1, with our DFT code for the band edges and the permittivity, and pydefect 0.10.1 for the correction"}, "notes": ["Charges from +3 to +1 were calculated, in a supercell of 80 atoms whose images lie 10.3 Å apart. There, at one mean-value k-point, away from Γ, VASP relaxed ten defect structures with PBEsol, and then, with r²SCAN, the best at each charge that the defect held. A relaxation stops, often at its first step in the second functional, once it is predicted to gain under 4 meV more in the first or 8 meV in the second, and that gain is counted. One that runs out of steps may have up to 50 meV left. The size correction (after Kumagai and Oba) uses a static permittivity of 8.1 to 11.5 by axis.", "The remaining notes are on the crystal's structure and ground state.", "r²SCAN puts Cu's and Ag's filled d levels too high, so such a compound's gap is typically 0.8 to 1.5 eV too narrow, and can close."], "caution": "Some of these results are doubtful; see the notes after them.", "values": {"host_band_gap_eV": 3.19, "stable_charges": [1, 0], "further_charges_may_be_stable": true, "transition_levels": [{"charges": "+1/0", "above_valence_band_eV": null, "below_conduction_band_eV": null}], "formation_energy_with_fermi_level_at_valence_band_top_eV": {"+1": 1.27, "0": null}, "formation_energy_with_fermi_level_in_mid_gap_eV": 2.86, "growth_for_these_energies": {"chemical_potentials_from_elements_at_0_K_eV": {"Sn": -3.84, "Ag": 0.0}, "in_equilibrium_with": ["the phases into which the crystal would decompose, in its place", "elemental Ag", "solid SnO₂ from the Materials Project", "solid Ag₃PO₄ (structure by analogy)", "solid AgSn₂(PO₄)₃ (structure by analogy)"]}, "unpaired_electrons": {"+1": 0, "0": 1}}, "structure": {"cell": {"a": 6.944, "b": 8.795, "c": 7.253, "beta": 116.1}, "sites": [["Ag", "4e", 0, 0.3363, 0.25], ["Sn", "4a", 0, 0, 0], ["P", "4e", 0, 0.6818, 0.25], ["O", "4e", 0, 0.0827, 0.25], ["O", "8f", 0.0905, 0.2173, 0.6317], ["O", "8f", 0.1779, 0.4233, 0.9006]], "relaxed_in": "r²SCAN", "starting_structure": "a calculated one from the Alexandria database"}, "ground_state": {"method": "r²SCAN", "program": "our DFT code", "energy_above_hull_meV_per_atom": 30, "magnetic_order": "none"}, "notes_on_the_results": {"notes": ["Aligned by the mean electrostatic potential, HSE06's valence-band top lies 0.94 eV below r²SCAN's, and its conduction-band bottom 0.35 eV above r²SCAN's, whose gap is 1.91 eV with the supercell's settings. These values leave out spin–orbit coupling, which narrows the ground state's gap by 0.06 eV. Unless it is said below, a deep level stays put while those edges move, so its depth changes by that edge's shift.", "It isn't known whether the defect can turn negative.", "At a charge of +1, it has 3 O at 2.12 to 2.56 Å, where Ag had 5 O at 2.23 to 2.63 Å (of which 2 O are now 2.67 Å away). At a charge of 0 the defect has the localised electron. 37% of its orbital is on one Sn, with 16% in all on two O nearby. The Sn's 6 bonds to O, of 1.94 to 2.14 Å, lengthen by between 0.05 and 0.21 Å.", "By these energies the crystal can't form from O₂ at 1000 K and 1 bar (−1.10 eV for O), so, of the growths that its competing phases allow, the one that needs the least of that gas is taken, whether or not it is the best. These energies put the crystal 30 meV per atom above its competing phases of other formulas, so it is taken as level with them, which narrows the chemical potentials' range or fixes them.", "No run was made at a negative charge, since the search stops where PBEsol shows no level of the defect's own for more electrons, so such a state isn't ruled out.", "These further numbers aren't settled. The distortion that traps the electron costs 1.09 eV, so that its light would peak at 1.96 eV.", "At a charge of 0 the electron is loosely trapped. In our tests such ones came out up to 1.1 eV deeper than in HSE06, so that charge's energy and levels aren't settled.", "These numbers aren't settled, and are only for information. With the Fermi level at the valence-band top, the formation energy came out at 4.32 eV at a charge of 0. A localised carrier's energy is from an orbital of the distorted cell without it, and moves with its band edge from r²SCAN to HSE06. Counted from the valence-band top, the runs put the level (+1/0) at 3.05 eV.", "Only the nearest neighbours are listed, so longer bonds may be left out. HSE06 often makes so wide a gap too narrow, by a few tenths of an eV or, in the widest, by over 2 eV, so levels may lie further from one edge or both than is given, and one just inside the true gap may be missed. The edges' error also passes into the formation energies of charged states, and of those with a shallow or localised carrier."], "on_the_method": {"known_error": "This sort of defect wasn't checked systematically, but donors' levels deeper than 0.1 eV were 0.4 eV from measured ones on average, and anion vacancies' 0.6 eV; formation energies were 0.5 eV off for Schottky and Frenkel pairs, nearly all in halides, and a like calculation of neutral oxygen vacancies was 0.8 eV off."}}, "run_times": {"this_property": ["Our DFT code, r²SCAN single point (16 atoms, 48 k-points): 16 s on 4 vCPUs (Intel Xeon).", "Our DFT code, HSE06 single point with band energies (16 atoms, 48 k-points, bands at 2 k-points): 29 s on 16 vCPUs (AMD EPYC).", "Our DFT code, r²SCAN single point with band energies (16 atoms, 100 k-points, bands at 4 k-points): 20 s on 4 vCPUs (Intel Xeon).", "Our DFT code, r²SCAN DFPT Γ-point phonons, permittivity and Born charges with their ground state (16 atoms, 84 k-points, further k-points of its own for the field's response): 1.9 min on 16 vCPUs (Intel Xeon).", "pydefect, finite-size charge corrections, 15 runs: 2 to 4 s each on 4 vCPUs, summing to 43 s.", "Its runs, timed or not, include those on the perfect crystal, and any on an element, but not those behind its hull of competing phases."]}}